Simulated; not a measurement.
{"formula": "RbBO2", "space_group": "R-3c", "property": "relaxed structure and ground state", "method": {"name": "PBE+D3", "program": "dft", "in_general": "The crystal is relaxed with density functional theory in a plane-wave PAW code, using PBE+D3, with spin. That is PBE, a GGA functional, with the D3(BJ) correction for dispersion forces. DFT starts from a learned potential's guess (PET-MAD or PET-OMat) where that lies near the starting structure, and from the starting structure too where the guess goes far. A few collinear magnetic orders are tried wherever a moment survives, and the relaxation keeps the starting symmetry unless such an order lowers it. All this is at 0 K, for perfectly ordered crystals, without zero-point energy, spin–orbit coupling or a Hubbard U."}, "structure": {"cell": {"a": 13.238, "c": 7.716}, "sites": [["Rb", "18e", 0.4401, 0, 0.25], ["B", "18e", 0.1096, 0, 0.25], ["O", "18e", 0.2096, 0, 0.25], ["O", "18e", 0.8949, 0, 0.25]], "relaxed_in": "PBE+D3", "starting_structure": "a measured one from the Crystallography Open Database", "before_relaxation": {"space_group": "R-3c", "cell": {"a": 13.157, "c": 7.743}, "sites": [["Rb", "18e", 0.4382, 0, 0.25], ["B", "18e", 0.1092, 0, 0.25], ["O", "18e", 0.2091, 0, 0.25], ["O", "18e", 0.8954, 0, 0.25]]}}, "values": {"volume_Å3_per_atom": 16.26, "density_g_per_cm3": 3.27, "formation_energy_eV_per_atom": -2.316, "band_gap_eV": 4.11, "least_direct_gap_eV": 4.11, "magnetic_order": "none"}, "measured": ["Measured at an unlisted temperature: a = 13.157 Å and c = 7.743 Å (Schmid and Schnick, Acta Crystallographica C, 2004; COD 2014187). The relaxed volume is 0.9% larger. In the measured cell, the relaxed fractional coordinates put every atom within 0.03 Å of its measured place."], "notes_on_the_results": {"notes": ["Relaxed RbBO₂: space group R-3c, 24 atoms in the primitive cell, 16.26 Å³ per atom, 3.27 g/cm³", "Neighbours: Rb has 7 O at 2.90 to 3.05 Å. B has 3 O (1 at 1.32 and 2 at 1.42 Å). O1 has 1 B at 1.32 Å and 5 Rb (2 at 2.90, 2 at 3.00 and 1 at 3.05 Å). O2 has 2 B at 1.42 Å (124° apart) and 2 Rb at 2.92 Å. The shortest Rb–B distance is 3.25 Å and Rb–Rb 3.55 Å.", "Formation energy: −2.316 eV per atom, from bcc Rb (space group Im-3m), α-rhombohedral B (space group R-3m) and O₂ molecules.", "Magnetism: no moments survive from a start with parallel spins.", "Band gap (PBE+D3): 4.11 eV, direct, at Γ."]}, "run_times": {"this_calculation": ["The learned potential PET-MAD, first guess at the structure, which DFT may not use (24 atoms): 9 s on 4 vCPUs (AMD EPYC).", "PBE+D3 single point, 2 runs (24 atoms): 8 s (3×3×3 k-mesh, spin-polarised) and 9 s (5×5×5 k-mesh) on 4 vCPUs (AMD EPYC).", "PBE+D3 relaxation (24 atoms, 3×3×3 k-mesh, 6 steps): 7 s on 4 vCPUs (AMD EPYC).", "PBE+D3 single point with band energies (24 atoms, 3×3×3 k-mesh, bands at 44 k-points): 4 s on 16 vCPUs (AMD EPYC).", "PBE+D3 single point with band energies (24 atoms, 3×3×3 k-mesh, bands at 3 k-points): 5 s on 4 vCPUs (AMD EPYC).", "s-dftd3, D3 dispersion energies at several volumes (24 atoms): 1 s on 4 vCPUs (Intel Xeon).", "Together these used 3.7 vCPU-minutes."]}}